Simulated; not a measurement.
{"formula": "Gd3NpO4Br4", "space_group": "Amm2", "property": "band gap", "method": {"name": "HSE06, without phonons or spin–orbit coupling", "program": "dft", "known_error": "We have no test on such magnets, and in our tests on four magnetic dioxides of actinides HSE06 missed the measured gap by 0.3 eV on average."}, "notes": ["Whether the gap is direct is judged in the zone of the magnetic cell, which is twice as large as the crystal's primitive cell and folds its bands.", "Spin–orbit coupling, which is left out, splits a partly filled f shell, and may change this gap markedly.", "The remaining notes are on the crystal's structure and ground state.", "A partly filled 5f shell has several states in r²SCAN, and a calculation can end in one that is up to 0.1 eV per atom above the lowest, with another gap and another ranking of the magnetic orders.", "The ground state's moments on neptunium are the spins alone, without the orbital moments that spin–orbit coupling brings. The real moments on neptunium, and their order, may be quite different, or they may vanish.", "r²SCAN puts the filled 5f levels of neptunium too high and the empty ones too low, so the real gap may be much wider than r²SCAN's, as it was by 1.5 to 2 eV in our tests of three dioxides.", "r²SCAN+rVV10 can choose the wrong magnetic order, or give one to a crystal that really has none."], "caution": "Some of these results are doubtful; see the notes after them.", "structure": {"cell": {"a": 3.911, "b": 7.833, "c": 15.884}, "sites": [["Gd", "2a", 0, 0, 0], ["Gd", "4e", 0.5, 0.2508, 0.144], ["Np", "2a", 0, 0, 0.4908], ["O", "2b", 0.5, 0, 0.0729], ["O", "2b", 0.5, 0, 0.5708], ["O", "4d", 0, 0.2507, 0.5718], ["Br", "2a", 0, 0, 0.2455], ["Br", "2a", 0, 0, 0.7418], ["Br", "4e", 0.5, 0.2407, 0.8983]], "relaxed_in": "r²SCAN+rVV10", "starting_structure": "a calculated one, made by putting other elements into a structure from the Materials Project or the Crystallography Open Database and relaxing it with the learned potential PET-OMat"}, "values": {"band_gap_eV": 3.18, "gap_type": "indirect", "least_direct_gap_eV": 3.23, "band_gap_with_spin_orbit_eV": null}, "ground_state": {"method": "r²SCAN+rVV10", "program": "dft", "energy_above_hull_meV_per_atom": 0, "band_gap_eV": 1.52, "band_gap_with_spin_orbit_eV": 1.23, "magnetic_order": "antiferromagnetic"}, "notes_on_the_results": {"notes": ["HSE06's state is the lower of two that were found with the d or f orbitals filled differently, by 6 meV per atom.", "HSE06 with spin–orbit coupling isn't set up here for magnets. The change that the coupling makes in r²SCAN+rVV10 would leave a gap of 2.89 eV, but what it does to this partly filled shell there needn't hold in HSE06.", "The remaining notes are on the crystal's structure and ground state.", "In its magnetic order, a distortion shifts atoms by up to 0.04 Å, which is averaged out in the structure that is given."]}, "run_times": {"this_property": ["HSE06 single point with band energies, 2 runs (24 atoms, 18 k-points, bands at 4 k-points, spin-polarised): 17 min each on 16 vCPUs (AMD EPYC).", "PBEsol+U single point, with its SCF unconverged (24 atoms, 6 k-points, spin-polarised): 92 s on 4 vCPUs (AMD EPYC).", "PBEsol+U single point, 2 runs (24 atoms, 6 k-points, spin-polarised): 31 to 75 s each on 4 vCPUs (AMD EPYC).", "PBEsol+U search for the lowest filling of the orbitals (24 atoms, 6 k-points, spin-polarised, light settings): 2.2 min on 4 vCPUs (AMD EPYC).", "Together these used 9.4 vCPU-hours."]}}